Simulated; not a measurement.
{"material": "amorphous Si₆₆Ca₃₄ oxynitride with 19% N", "nominal_atomic_percent": {"Ca": 13.51, "N": 11.45, "O": 48.81, "Si": 26.23}, "how_its_cells_were_made": "The learned potential PET-MAD-S 1.6 cooled 6 melts of about 102 atoms (starting temperature 3700 to 4100 K) at 82 to 90 K/ps, with its pressure corrected to DFT's, to 45% of their starting temperature, and then to 300 K in a few ps. VASP, in r²SCAN+rVV10 without spin, then relaxed each glass's atoms and volume at 0 K. Springs kept the hot anions from pairing. So fast a quench leaves more disorder than a real glass has, and the composition may really crystallise or unmix.", "cell": "Number 5 of 6. One cell's values scatter about the glass's.", "atoms_in_the_cell": {"Ca": 14, "N": 12, "O": 50, "Si": 27}, "structure": {"method": "A learned potential's quench, last relaxed in r²SCAN+rVV10 by our DFT code.", "cubic_cell_side_angstrom": 11.038, "positions_angstrom": {"Ca": [[10.88, 10.98, 3.33], [9.88, 4.7, 9.93], [3.15, 7.68, 10.83], [2.92, 4.53, 3.96], [4.51, 4.45, 0.9], [8.54, 10.3, 9.26], [6.85, 10.46, 4.8], [8.93, 4.68, 1.92], [4.31, 7.94, 5.74], [3.77, 1.11, 0.24], [4.13, 10.64, 8.02], [0.07, 8.2, 8.38], [0.86, 2.58, 6.49], [9.65, 10.97, 6.33]], "N": [[6.84, 1.48, 2.45], [2.78, 9.94, 1.13], [6.6, 7.57, 3.35], [8.68, 8.84, 4.81], [9.67, 2.01, 2.14], [5.12, 8.09, 0.93], [5.35, 5.45, 7.44], [7.18, 3.35, 6.58], [2.51, 6.77, 4.77], [2.84, 1.53, 5.73], [2.65, 6.56, 7.63], [0.2, 6.84, 5.85]], "O": [[2.82, 3.16, 10.86], [6.53, 4.96, 2.21], [10.12, 1.94, 10.34], [0.5, 5.77, 3.19], [1.47, 9.0, 10.0], [6.8, 4.44, 9.54], [5.54, 2.6, 0.01], [8.97, 9.11, 7.43], [8.54, 6.15, 0.12], [4.54, 5.88, 9.67], [5.4, 1.41, 4.66], [8.49, 6.14, 3.64], [8.79, 0.52, 4.16], [1.19, 0.52, 10.73], [3.1, 9.87, 6.15], [11.02, 4.67, 0.83], [4.36, 0.58, 2.42], [0.47, 8.37, 3.38], [5.21, 1.62, 7.21], [1.07, 2.43, 8.85], [9.54, 8.26, 9.9], [6.45, 8.7, 6.32], [8.26, 0.4, 0.44], [0.58, 7.2, 1.02], [9.66, 2.19, 6.37], [2.57, 5.55, 1.56], [3.21, 3.91, 8.33], [6.2, 5.4, 4.88], [9.22, 8.17, 2.17], [6.8, 9.88, 2.34], [2.28, 10.7, 3.71], [10.65, 0.1, 8.55], [4.4, 3.13, 2.81], [4.73, 9.1, 9.49], [9.63, 4.63, 5.81], [7.18, 1.91, 9.01], [7.15, 6.94, 9.09], [5.79, 10.78, 0.18], [8.4, 6.73, 6.52], [8.17, 3.1, 0.14], [0.65, 0.12, 5.51], [7.48, 0.47, 6.9], [7.29, 8.84, 10.63], [1.72, 4.5, 5.91], [4.45, 9.21, 3.35], [0.05, 9.77, 1.21], [10.34, 5.86, 8.12], [8.3, 3.15, 4.15], [3.35, 1.3, 9.1], [4.56, 3.66, 5.69]], "Si": [[6.82, 2.97, 10.22], [6.82, 5.88, 3.46], [8.41, 1.78, 3.24], [2.68, 2.74, 9.33], [0.97, 5.67, 1.59], [5.69, 8.58, 2.39], [3.4, 10.27, 2.62], [10.81, 8.3, 1.88], [6.09, 5.76, 8.95], [5.25, 1.81, 3.06], [8.22, 7.46, 10.29], [5.68, 9.12, 10.77], [0.26, 1.16, 9.54], [3.74, 5.44, 8.19], [1.81, 6.09, 6.24], [2.26, 11.03, 5.36], [9.14, 1.82, 0.59], [5.91, 4.47, 6.17], [1.39, 10.01, 0.21], [8.72, 3.31, 5.75], [8.05, 8.32, 6.33], [6.85, 1.83, 7.4], [4.39, 2.04, 5.84], [9.88, 6.03, 6.58], [0.91, 7.02, 4.25], [8.35, 7.83, 3.55], [6.89, 0.14, 1.34]]}}, "density": {"method": "The volume that VASP's r²SCAN+rVV10 gave after the learned potential's quench.", "known_error": "It was 4% from the measured density (root mean square) in 45 oxide glasses and dense films.", "g_per_cm3": 2.82}, "thermal_conductivity": {"method": "Calculated by the harmonic theory of Allen and Feldman, in r²SCAN+rVV10 without spin, by our plane-wave PAW DFT code. That relaxed the cell's atoms again at its volume, to 0.003 eV/Å, and found its force constants by perturbation theory, at 500 eV and Γ. They were interpolated to 4×4×4 wavevectors, with the long-ranged forces of the Born charges. A mode's diffusivity sums its couplings to the others by the heat flux, and we gave that sum's delta function a Gaussian's standard deviation of 1.3 meV, which is four spacings of the lower half of the modes. The modes have Bose–Einstein statistics, and the structure is frozen at every temperature. Anharmonicity, the long free paths of sound waves, any electrons' heat and a film's interfaces are left out.", "known_error": "It usually reads low, and it failed its check on films. For about 55 bulk oxide glasses at room temperature, it gave a median 0.8 of the measured value, and 0.65 to 1.1 for eight in ten. About a quarter of those were measured as diffusivities, which we multiplied by our own heat capacities. For 19 oxide and nitride films the median was 0.8 too, but that range was 0.5 to 1.6, and it predicted the changes between one laboratory's films no better than assuming none. In–Zn and In–Ga–Zn oxides read 0.45 to 0.75, and no oxide of Hf or Zr could be checked. Other temperatures are nearly unchecked, and the cold values can be much lower still, as Si₃N₄'s was at 100 K.", "at_300_k_w_per_m_k": 0.87, "along_x_y_and_z_at_300_k_w_per_m_k": [0.931, 0.799, 0.878], "by_temperature_w_per_m_k": {"100 K": 0.435, "150 K": 0.609, "200 K": 0.726, "250 K": 0.809, "300 K": 0.87, "400 K": 0.951, "500 K": 1.0, "600 K": 1.03}}, "dielectric_response": {"method": "Perturbation theory in r²SCAN+rVV10 by our DFT code, on a shifted 2×2×2 mesh, with the ions' part from the harmonic modes at Γ. One soft mode can dominate that part in a cell.", "known_error": "These weren't themselves checked against measurements. In 356 oxide cells both constants were a median 2% above those of a method in VASP, whose static constant erred by about 25% against measured oxides. That one was 1.6 to 1.8 times too high for five of nine films with much La or Zr, and only 0.4 to 0.6 of the four highest measured constants, those of Nb₂O₅, SrTa₂O₆, LaLuO₃ and a bismuth borate.", "electronic_dielectric_constant": 2.88, "static_dielectric_constant": 9.78, "mean_born_charges_e": {"Ca": 2.41, "N": -2.1, "O": -1.84, "Si": 3.09}}, "run_times": ["r²SCAN+rVV10 relaxation, perturbation theory with a field and Allen–Feldman sums in our DFT code (103 atoms): 439 s on 16 vCPUs (AMD EPYC)."]}